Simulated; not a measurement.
{"formula": "Sc4Ni2CuZn", "space_group": "R-3m", "property": "plasma frequency and Fermi velocity", "method": {"name": "r²SCAN", "program": "The DFT code and BoltzTraP2 26.3.1", "known_error": "In our tests on 28 metals, its plasma frequencies missed the measured ones by 13% in the median and were mostly too high, most of all in the magnets Fe and FeSn, at 1.7 and 2.6 times the measured."}, "notes": ["BoltzTraP2 interpolated the bands from 1248 irreducible k-points. The sums over the Fermi surface are at 300 K, without spin–orbit coupling. The plasma frequency is Drude's, unscreened. All electrons are taken to have one mean free path λ, which isn't calculated. Correlations that make electrons heavier are left out."], "structure": {"cell": {"a": 4.543, "c": 22.278}, "sites": [["Sc", "6c", 0, 0, 0.1229], ["Sc", "6c", 0, 0, 0.3731], ["Ni", "6c", 0, 0, 0.2477], ["Cu", "3a", 0, 0, 0], ["Zn", "3b", 0, 0, 0.5]], "relaxed_in": "r²SCAN", "starting_structure": "a calculated one from the Alexandria database"}, "values": {"plasma_frequency_eV": 4.5, "rms_fermi_velocity_1e5_m_per_s": 4.5, "resistivity_times_mean_free_path_1e-16_ohm_m2": 11.5, "lowest_plasma_frequency_eV": 4.46, "highest_plasma_frequency_eV": 4.53, "resistivity_times_mean_free_path_along_best_axis_1e-16_ohm_m2": 11.4, "resistivity_times_mean_free_path_along_worst_axis_1e-16_ohm_m2": 11.7}, "ground_state": {"method": "r²SCAN", "program": "dft", "energy_above_hull_meV_per_atom": 16, "magnetic_order": "none"}, "notes_on_the_results": {"notes": ["The plasma frequency is 4.53 eV in the ab plane and 4.46 along c, with a root mean square of 4.50. On their own k-mesh, these sums have 0.64 states per eV and atom at the Fermi level.", "The resistivity times λ is 11.4 × 10⁻¹⁶ Ω m² in the ab plane and 11.7 along c, with a harmonic mean of 11.5."]}, "run_times": {"this_property": ["r²SCAN single point with band energies (8 atoms, 392 k-points, bands at 58 k-points): 14 s on 4 vCPUs (AMD EPYC).", "r²SCAN single point with band energies, 6 runs (8 atoms, 392 k-points): from 8 s (bands at 169 k-points) to 20 s (bands at 1,248 k-points) on 16 vCPUs (AMD EPYC), summing to 77 s.", "BoltzTraP2, band interpolation and Boltzmann transport, 4 runs (8 atoms, 5 bands): from 3 s (58 irreducible k-points) to 12 s (1,248 irreducible k-points) on 4 vCPUs (AMD EPYC), summing to 25 s.", "Together these used 23 vCPU-minutes."]}}